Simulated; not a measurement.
{"material": "amorphous Ga₀.₆Zr₀.₄O₁.₇ on 4H-SiC", "family": "amorphous insulators on GaN and silicon carbide", "design": {"channel": "4H-SiC", "host": "Ga", "guest": "Zr", "share": 0.4, "nitrogen": 0}, "what": "one periodic stack of amorphous Ga₀.₆Zr₀.₄O₁.₇ and 4H-SiC(0001), with two interfaces", "formula": "Ga24Zr16C120H24O80Si120", "method": "Quenched from the melt with the learned potential PET-MAD, and partly relaxed in r²SCAN with the channel's inner planes held. The barriers use this stack's line-up, HSE06 edges for the channel, and dielectric-dependent PBE0 edges for the vibrating glass. The channel is two mirrored halves, whose backs are capped with hydrogen and face each other across a gap.", "check_against_measurements": {"summary": "Barriers for holes were compared with 18 photoemission values from three groups, mostly of simple oxides on GaN. A change of insulator within one group's values was 0.63 eV off, against 1.03 eV for predicting no change, but among the metal oxides alone it was hardly better than predicting no change. Barriers for electrons failed the same check (1.6 eV off, no better than no change), and oxynitrides, the interface's own dipole and the other properties are unchecked.", "properties": {"barrier for holes": {"bar": "missed, with an error in a change of 0.63 eV, where 0.5 was allowed and predicting no change gives 1.03", "least_change_taken_as_resolved": "0.65 eV"}}, "failed": {"barrier for electrons": "an error in a change of 1.63 eV, against a bar of 0.50 and 1.60 for predicting no change"}}, "known_limit": "Against 12 measured cases on GaN and SiC, ten of this method's conduction edges were within about 0.8 eV, as often high as low. MgO's was about 3 eV too low, and that of an oxide of Al and Ti 1.5 eV too high. So a change in the barrier for electrons between insulators was no better than predicting none.", "caveats": ["By our own rule, a cell is partly crystallised if its cations' strongest Bragg peak is over half a perfect crystal's. Glassy ones have 0.15 to 0.4 of it, and some lie between.", "The hybrid's gaps of these glasses can miss those of real films by about 2 eV either way. Silica's is 9.9 eV against a measured 8.9 (Afanas'ev and Stesmans, 2000), and MgO's barriers on GaN are 2.3 eV for holes and 0.1 for electrons, against a measured 1.2 and 2.8 (Supardan and colleagues, 2019)."], "quench_ps": 14.1, "partly_crystallised": false, "strongest_bragg_peak_of_the_cations": 0.297, "barriers_ev": {"electrons": -0.241, "holes": 2.392}, "r2scan_gap_at_one_k_point_ev": 2.423, "largest_force_left_ev_angstrom": 0.055, "structure_from_learned_potential": {"lattice_angstrom": [[9.228, 5.328, 0.0], [-9.228, 5.328, 0.0], [0.0, 0.0, 45.673]], "sites_fractional": [["Si", 0.9995, 0.5064, 0.6001], ["Si", 0.1681, 0.8375, 0.6005], ["Si", 0.0007, 0.0035, 0.5999], ["Si", 0.1675, 0.3381, 0.601], ["Si", 0.3323, 0.6703, 0.5999], ["Si", 0.3349, 0.1731, 0.5986], ["Si", 0.5013, 0.508, 0.6], ["Si", 0.6668, 0.8385, 0.6003], ["Si", 0.5028, 0.0108, 0.6019], ["Si", 0.6691, 0.34, 0.6], ["Si", 0.8328, 0.6711, 0.5996], ["Si", 0.8387, 0.1737, 0.6016], ["C", 0.1664, 0.6701, 0.5862], ["C", 0.3342, 0.0047, 0.5864], ["C", 0.1661, 0.1709, 0.5866], ["C", 0.3328, 0.5036, 0.5863], ["C", 0.4995, 0.8394, 0.5878], ["C", 0.5028, 0.3399, 0.5863], ["C", 0.6675, 0.6719, 0.5858], ["C", 0.8349, 0.005, 0.5866], ["C", 0.6708, 0.1734, 0.587], ["C", 0.8339, 0.5048, 0.5864], ["C", 0.0009, 0.8372, 0.5864], ["C", 0.0028, 0.3406, 0.5869], ["Si", 0.1665, 0.6669, 0.5449], ["Si", 0.3335, 0.0005, 0.5452], ["Si", 0.1661, 0.1672, 0.545], ["Si", 0.3329, 0.5004, 0.545], ["Si", 0.4999, 0.8347, 0.5456], ["Si", 0.5008, 0.3345, 0.5449], ["Si", 0.6668, 0.6676, 0.5448], ["Si", 0.8335, 0.0008, 0.5453], ["Si", 0.6674, 0.1676, 0.5455], ["Si", 0.8333, 0.5005, 0.5448], ["Si", 0.0001, 0.8341, 0.545], ["Si", 0.0005, 0.3347, 0.5453], ["C", 0.1667, 0.5, 0.5312], ["C", 0.3333, 0.8333, 0.5312], ["C", 0.1667, 1.0, 0.5312], ["C", 0.3333, 0.3333, 0.5312], ["C", 0.5, 0.6667, 0.5312], ["C", 0.5, 0.1667, 0.5312], ["C", 0.6667, 0.5, 0.5312], ["C", 0.8333, 0.8333, 0.5312], ["C", 0.6667, 1.0, 0.5312], ["C", 0.8333, 0.3333, 0.5312], ["C", 0.0, 0.6667, 0.5312], ["C", 0.0, 0.1667, 0.5312], ["Si", 0.1667, 0.5, 0.4897], ["Si", 0.3333, 0.8333, 0.4897], ["Si", 0.1667, 1.0, 0.4897], ["Si", 0.3333, 0.3333, 0.4897], ["Si", 0.5, 0.6667, 0.4897], ["Si", 0.5, 0.1667, 0.4897], ["Si", 0.6667, 0.5, 0.4897], ["Si", 0.8333, 0.8333, 0.4897], ["Si", 0.6667, 1.0, 0.4897], ["Si", 0.8333, 0.3333, 0.4897], ["Si", 0.0, 0.6667, 0.4897], ["Si", 0.0, 0.1667, 0.4897], ["C", 0.1667, 0.6667, 0.4759], ["C", 0.3333, 0.0, 0.4759], ["C", 0.1667, 0.1667, 0.4759], ["C", 0.3333, 0.5, 0.4759], ["C", 0.5, 0.8333, 0.4759], ["C", 0.5, 0.3333, 0.4759], ["C", 0.6667, 0.6667, 0.4759], ["C", 0.8333, 0.0, 0.4759], ["C", 0.6667, 0.1667, 0.4759], ["C", 0.8333, 0.5, 0.4759], ["C", 0.0, 0.8333, 0.4759], ["C", 0.0, 0.3333, 0.4759], ["Si", 0.1667, 0.6667, 0.4346], ["Si", 0.3333, 0.0, 0.4346], ["Si", 0.1667, 0.1667, 0.4346], ["Si", 0.3333, 0.5, 0.4346], ["Si", 0.5, 0.8333, 0.4346], ["Si", 0.5, 0.3333, 0.4346], ["Si", 0.6667, 0.6667, 0.4346], ["Si", 0.8333, 0.0, 0.4346], ["Si", 0.6667, 0.1667, 0.4346], ["Si", 0.8333, 0.5, 0.4346], ["Si", 0.0, 0.8333, 0.4346], ["Si", 0.0, 0.3333, 0.4346], ["C", 1.0, 0.5, 0.421], ["C", 0.1667, 0.8333, 0.421], ["C", 0.0, 0.0, 0.421], ["C", 0.1667, 0.3333, 0.421], ["C", 0.3333, 0.6667, 0.421], ["C", 0.3333, 0.1667, 0.421], ["C", 0.5, 0.5, 0.421], ["C", 0.6667, 0.8333, 0.421], ["C", 0.5, 1.0, 0.421], ["C", 0.6667, 0.3333, 0.421], ["C", 0.8333, 0.6667, 0.421], ["C", 0.8333, 0.1667, 0.421], ["Si", 1.0, 0.5, 0.3795], ["Si", 0.1667, 0.8333, 0.3795], ["Si", 0.0, 0.0, 0.3795], ["Si", 0.1667, 0.3333, 0.3795], ["Si", 0.3333, 0.6667, 0.3795], ["Si", 0.3333, 0.1667, 0.3795], ["Si", 0.5, 0.5, 0.3795], ["Si", 0.6667, 0.8333, 0.3795], ["Si", 0.5, 1.0, 0.3795], ["Si", 0.6667, 0.3333, 0.3795], ["Si", 0.8333, 0.6667, 0.3795], ["Si", 0.8333, 0.1667, 0.3795], ["C", 0.1667, 0.6667, 0.3657], ["C", 0.3333, 0.0, 0.3657], ["C", 0.1667, 0.1667, 0.3657], ["C", 0.3333, 0.5, 0.3657], ["C", 0.5, 0.8333, 0.3657], ["C", 0.5, 0.3333, 0.3657], ["C", 0.6667, 0.6667, 0.3657], ["C", 0.8333, 0.0, 0.3657], ["C", 0.6667, 0.1667, 0.3657], ["C", 0.8333, 0.5, 0.3657], ["C", 0.0, 0.8333, 0.3657], ["C", 0.0, 0.3333, 0.3657], ["H", 0.1667, 0.6667, 0.3423], ["H", 0.3333, 0.0, 0.3423], ["H", 0.1667, 0.1667, 0.3423], ["H", 0.3333, 0.5, 0.3423], ["H", 0.5, 0.8333, 0.3423], ["H", 0.5, 0.3333, 0.3423], ["H", 0.6667, 0.6667, 0.3423], ["H", 0.8333, 0.0, 0.3423], ["H", 0.6667, 0.1667, 0.3423], ["H", 0.8333, 0.5, 0.3423], ["H", 0.0, 0.8333, 0.3423], ["H", 0.0, 0.3333, 0.3423], ["Si", 0.0007, 0.5015, 0.0009], ["Si", 0.1621, 0.831, 0.9984], ["Si", 0.0019, 0.0043, 0.9996], ["Si", 0.1677, 0.3365, 0.9994], ["Si", 0.3298, 0.6652, 0.9986], ["Si", 0.3355, 0.1677, 0.9991], ["Si", 0.4989, 0.499, 0.0004], ["Si", 0.6659, 0.8341, 0.0004], ["Si", 0.5, 0.0009, 0.9992], ["Si", 0.6668, 0.3339, 0.0006], ["Si", 0.8356, 0.6702, 0.0007], ["Si", 0.8339, 0.1675, 0.0002], ["C", 0.166, 0.6675, 0.0138], ["C", 0.3316, 0.9982, 0.0126], ["C", 0.169, 0.1701, 0.0131], ["C", 0.3329, 0.5007, 0.0135], ["C", 0.4982, 0.8329, 0.0128], ["C", 0.5006, 0.3336, 0.0141], ["C", 0.667, 0.6679, 0.0138], ["C", 0.8327, 0.0007, 0.0136], ["C", 0.6669, 0.1666, 0.0139], ["C", 0.8336, 0.5019, 0.0138], ["C", 0.0001, 0.8366, 0.0137], ["C", 0.0001, 0.3337, 0.0139], ["Si", 0.1668, 0.6671, 0.0549], ["Si", 0.3328, 0.9994, 0.0544], ["Si", 0.1674, 0.1675, 0.0547], ["Si", 0.3329, 0.5, 0.0548], ["Si", 0.4993, 0.8331, 0.0546], ["Si", 0.4999, 0.3331, 0.0551], ["Si", 0.6668, 0.667, 0.0552], ["Si", 0.8332, 0.0001, 0.0551], ["Si", 0.6665, 0.1664, 0.0551], ["Si", 0.8334, 0.5004, 0.0552], ["Si", 0.0003, 0.8341, 0.0549], ["Si", 0.0002, 0.3334, 0.0551], ["C", 0.1667, 0.5, 0.0688], ["C", 0.3333, 0.8333, 0.0688], ["C", 0.1667, 1.0, 0.0688], ["C", 0.3333, 0.3333, 0.0688], ["C", 0.5, 0.6667, 0.0688], ["C", 0.5, 0.1667, 0.0688], ["C", 0.6667, 0.5, 0.0688], ["C", 0.8333, 0.8333, 0.0688], ["C", 0.6667, 1.0, 0.0688], ["C", 0.8333, 0.3333, 0.0688], ["C", 0.0, 0.6667, 0.0688], ["C", 0.0, 0.1667, 0.0688], ["Si", 0.1667, 0.5, 0.1103], ["Si", 0.3333, 0.8333, 0.1103], ["Si", 0.1667, 1.0, 0.1103], ["Si", 0.3333, 0.3333, 0.1103], ["Si", 0.5, 0.6667, 0.1103], ["Si", 0.5, 0.1667, 0.1103], ["Si", 0.6667, 0.5, 0.1103], ["Si", 0.8333, 0.8333, 0.1103], ["Si", 0.6667, 1.0, 0.1103], ["Si", 0.8333, 0.3333, 0.1103], ["Si", 0.0, 0.6667, 0.1103], ["Si", 0.0, 0.1667, 0.1103], ["C", 0.1667, 0.6667, 0.1241], ["C", 0.3333, 0.0, 0.1241], ["C", 0.1667, 0.1667, 0.1241], ["C", 0.3333, 0.5, 0.1241], ["C", 0.5, 0.8333, 0.1241], ["C", 0.5, 0.3333, 0.1241], ["C", 0.6667, 0.6667, 0.1241], ["C", 0.8333, 0.0, 0.1241], ["C", 0.6667, 0.1667, 0.1241], ["C", 0.8333, 0.5, 0.1241], ["C", 0.0, 0.8333, 0.1241], ["C", 0.0, 0.3333, 0.1241], ["Si", 0.1667, 0.6667, 0.1654], ["Si", 0.3333, 0.0, 0.1654], ["Si", 0.1667, 0.1667, 0.1654], ["Si", 0.3333, 0.5, 0.1654], ["Si", 0.5, 0.8333, 0.1654], ["Si", 0.5, 0.3333, 0.1654], ["Si", 0.6667, 0.6667, 0.1654], ["Si", 0.8333, 0.0, 0.1654], ["Si", 0.6667, 0.1667, 0.1654], ["Si", 0.8333, 0.5, 0.1654], ["Si", 0.0, 0.8333, 0.1654], ["Si", 0.0, 0.3333, 0.1654], ["C", 1.0, 0.5, 0.179], ["C", 0.1667, 0.8333, 0.179], ["C", 0.0, 0.0, 0.179], ["C", 0.1667, 0.3333, 0.179], ["C", 0.3333, 0.6667, 0.179], ["C", 0.3333, 0.1667, 0.179], ["C", 0.5, 0.5, 0.179], ["C", 0.6667, 0.8333, 0.179], ["C", 0.5, 1.0, 0.179], ["C", 0.6667, 0.3333, 0.179], ["C", 0.8333, 0.6667, 0.179], ["C", 0.8333, 0.1667, 0.179], ["Si", 1.0, 0.5, 0.2205], ["Si", 0.1667, 0.8333, 0.2205], ["Si", 0.0, 0.0, 0.2205], ["Si", 0.1667, 0.3333, 0.2205], ["Si", 0.3333, 0.6667, 0.2205], ["Si", 0.3333, 0.1667, 0.2205], ["Si", 0.5, 0.5, 0.2205], ["Si", 0.6667, 0.8333, 0.2205], ["Si", 0.5, 1.0, 0.2205], ["Si", 0.6667, 0.3333, 0.2205], ["Si", 0.8333, 0.6667, 0.2205], ["Si", 0.8333, 0.1667, 0.2205], ["C", 0.1667, 0.6667, 0.2343], ["C", 0.3333, 0.0, 0.2343], ["C", 0.1667, 0.1667, 0.2343], ["C", 0.3333, 0.5, 0.2343], ["C", 0.5, 0.8333, 0.2343], ["C", 0.5, 0.3333, 0.2343], ["C", 0.6667, 0.6667, 0.2343], ["C", 0.8333, 0.0, 0.2343], ["C", 0.6667, 0.1667, 0.2343], ["C", 0.8333, 0.5, 0.2343], ["C", 0.0, 0.8333, 0.2343], ["C", 0.0, 0.3333, 0.2343], ["H", 0.1667, 0.6667, 0.2577], ["H", 0.3333, 0.0, 0.2577], ["H", 0.1667, 0.1667, 0.2577], ["H", 0.3333, 0.5, 0.2577], ["H", 0.5, 0.8333, 0.2577], ["H", 0.5, 0.3333, 0.2577], ["H", 0.6667, 0.6667, 0.2577], ["H", 0.8333, 0.0, 0.2577], ["H", 0.6667, 0.1667, 0.2577], ["H", 0.8333, 0.5, 0.2577], ["H", 0.0, 0.8333, 0.2577], ["H", 0.0, 0.3333, 0.2577], ["O", 0.9985, 0.3556, 0.9189], ["O", 0.0382, 0.1838, 0.6887], ["O", 0.9857, 0.3405, 0.8036], ["Zr", 0.7029, 0.2013, 0.7148], ["Ga", 0.9804, 0.9724, 0.7815], ["Zr", 0.3233, 0.7677, 0.8887], ["O", 0.4971, 0.3099, 0.7963], ["O", 0.3242, 0.4908, 0.7946], ["Ga", 0.1767, 0.9071, 0.8274], ["O", 0.9934, 0.5186, 0.6373], ["O", 0.2969, 0.5503, 0.9044], ["O", 0.4759, 0.7575, 0.7905], ["Ga", 0.1684, 0.6786, 0.6564], ["Ga", 0.1545, 0.5606, 0.7185], ["O", 0.1639, 0.1624, 0.907], ["O", 0.3175, 0.6555, 0.9633], ["O", 0.1471, 0.4882, 0.6802], ["Zr", 0.1828, 0.9997, 0.8891], ["O", 0.2582, 0.3458, 0.8401], ["O", 0.3533, 0.1747, 0.9639], ["O", 0.5487, 0.3472, 0.9069], ["O", 0.6867, 0.1842, 0.9198], ["O", 0.494, 0.5219, 0.6353], ["O", 0.6658, 0.8295, 0.9636], ["Ga", 0.4367, 0.314, 0.714], ["O", 0.0786, 0.9288, 0.6909], ["O", 0.3633, 0.6673, 0.8525], ["Ga", 0.8363, 0.8418, 0.895], ["Ga", 0.8257, 0.8294, 0.652], ["Ga", 0.7935, 0.756, 0.8204], ["O", 0.6686, 0.3505, 0.6371], ["O", 0.0013, 0.9954, 0.6369], ["O", 0.3412, 0.0707, 0.6797], ["Zr", 0.4921, 0.1835, 0.933], ["O", 0.1596, 0.3433, 0.9629], ["O", 0.8379, 0.1691, 0.9637], ["Ga", 0.998, 0.6979, 0.9371], ["Zr", 0.179, 0.1212, 0.6687], ["Ga", 0.6207, 0.8376, 0.7048], ["O", 0.2741, 0.6901, 0.7491], ["O", 0.1326, 0.6559, 0.9136], ["O", 0.0065, 0.0255, 0.9643], ["Ga", 0.2576, 0.471, 0.8679], ["Zr", 0.411, 0.6117, 0.7518], ["Ga", 0.9708, 0.481, 0.8283], ["O", 0.6869, 0.6695, 0.91], ["O", 0.2141, 0.4227, 0.7356], ["O", 0.8826, 0.215, 0.7409], ["O", 0.9972, 0.4983, 0.9648], ["O", 0.2189, 0.8363, 0.8614], ["O", 0.2091, 0.741, 0.6949], ["O", 0.6187, 0.8051, 0.7452], ["O", 0.8051, 0.9168, 0.8012], ["Zr", 0.4881, 0.1181, 0.7803], ["Zr", 0.3576, 0.5188, 0.6655], ["O", 0.4545, 0.0614, 0.7382], ["O", 0.5402, 0.4753, 0.8545], ["Ga", 0.885, 0.3439, 0.769], ["O", 0.675, 0.839, 0.6357], ["O", 0.1081, 0.1698, 0.7817], ["O", 0.8654, 0.4946, 0.795], ["O", 0.3099, 0.9645, 0.7985], ["Zr", 0.6554, 0.9904, 0.933], ["Zr", 0.0275, 0.1684, 0.9339], ["O", 0.5225, 0.8681, 0.9035], ["Ga", 0.6517, 0.9122, 0.78], ["Zr", 0.9135, 0.7826, 0.7162], ["Zr", 0.0494, 0.6799, 0.7714], ["Ga", 0.9923, 0.3027, 0.6642], ["O", 0.3404, 0.185, 0.6343], ["O", 0.4527, 0.6546, 0.7007], ["O", 0.0765, 0.4564, 0.8599], ["O", 0.8688, 0.613, 0.6912], ["O", 0.3163, 0.6588, 0.6364], ["Zr", 0.6737, 0.4823, 0.7701], ["Zr", 0.6874, 0.5084, 0.8821], ["O", 0.6424, 0.0732, 0.7884], ["O", 0.3443, 0.34, 0.682], ["O", 0.8589, 0.1857, 0.6365], ["O", 0.5153, 0.0098, 0.9632], ["O", 0.9978, 0.5109, 0.7443], ["Ga", 0.8331, 0.3459, 0.942], ["O", 0.1083, 0.841, 0.743], ["O", 0.1406, 0.8169, 0.9633], ["O", 0.6309, 0.0091, 0.6996], ["O", 0.7769, 0.825, 0.6907], ["O", 0.1425, 0.6502, 0.81], ["O", 0.0004, 0.8369, 0.9088], ["O", 0.5821, 0.2902, 0.6945], ["O", 0.6413, 0.5996, 0.802], ["Ga", 0.9814, 0.4886, 0.8908], ["O", 0.5067, 0.5045, 0.9649], ["O", 0.3587, 0.0086, 0.9073], ["O", 0.8297, 0.6706, 0.6357], ["O", 0.1684, 0.8272, 0.6359], ["O", 0.8332, 0.6751, 0.9641], ["Ga", 0.453, 0.4329, 0.8192], ["O", 0.5103, 0.0368, 0.6369], ["Zr", 0.2706, 0.9403, 0.7135], ["Ga", 0.1468, 0.3183, 0.8064], ["Ga", 0.6585, 0.6572, 0.9488], ["O", 0.8558, 0.5131, 0.9178], ["O", 0.9466, 0.9728, 0.7424], ["Ga", 0.3219, 0.6639, 0.8137], ["O", 0.1495, 0.0355, 0.8486], ["O", 0.1688, 0.3359, 0.6375], ["O", 0.6723, 0.3284, 0.9648], ["O", 0.855, 0.4868, 0.8598], ["O", 0.9961, 0.8248, 0.8035], ["O", 0.253, 0.1609, 0.7253], ["O", 0.8394, 0.0007, 0.9118], ["Ga", 0.8224, 0.4769, 0.6632], ["Ga", 0.5027, 0.1846, 0.6564], ["O", 0.5163, 0.4661, 0.7415], ["Zr", 0.0787, 0.1989, 0.7329], ["Ga", 0.1796, 0.5166, 0.939], ["O", 0.8482, 0.3324, 0.684], ["O", 0.8077, 0.7502, 0.8594], ["O", 0.6926, 0.3063, 0.7553], ["O", 0.847, 0.6622, 0.7549]]}, "structure_after_r2scan": {"lattice_angstrom": [[9.228, 5.328, 0.0], [-9.228, 5.328, 0.0], [0.0, 0.0, 45.673]], "sites_fractional": [["Si", 0.9986, 0.5026, 0.6], ["Si", 0.1679, 0.8341, 0.6003], ["Si", 0.9998, 0.9993, 0.5997], ["Si", 0.1667, 0.3336, 0.6006], ["Si", 0.3315, 0.6661, 0.6001], ["Si", 0.334, 0.1686, 0.5986], ["Si", 0.5008, 0.5043, 0.5998], ["Si", 0.6664, 0.8354, 0.6003], ["Si", 0.5023, 0.0061, 0.6014], ["Si", 0.668, 0.3357, 0.5999], ["Si", 0.8325, 0.668, 0.5996], ["Si", 0.8379, 0.1695, 0.6012], ["C", 0.166, 0.6667, 0.5864], ["C", 0.3339, 0.0014, 0.5862], ["C", 0.1656, 0.1672, 0.5866], ["C", 0.3324, 0.5003, 0.5863], ["C", 0.4987, 0.8354, 0.5878], ["C", 0.5019, 0.3363, 0.5865], ["C", 0.6668, 0.6687, 0.5858], ["C", 0.8343, 0.0016, 0.5865], ["C", 0.6703, 0.1698, 0.5869], ["C", 0.833, 0.5013, 0.5866], ["C", 0.0009, 0.834, 0.5863], ["C", 0.0022, 0.3373, 0.5869], ["Si", 0.1665, 0.6663, 0.545], ["Si", 0.3334, 0.9998, 0.5451], ["Si", 0.166, 0.1664, 0.5449], ["Si", 0.3328, 0.4999, 0.545], ["Si", 0.4996, 0.8338, 0.5456], ["Si", 0.5007, 0.3339, 0.5449], ["Si", 0.6666, 0.667, 0.5449], ["Si", 0.8334, 0.0002, 0.5452], ["Si", 0.6674, 0.1671, 0.5454], ["Si", 0.8331, 0.4999, 0.5449], ["Si", 0.0001, 0.8336, 0.545], ["Si", 0.0006, 0.3343, 0.5453], ["C", 0.1667, 0.5, 0.5312], ["C", 0.3333, 0.8333, 0.5312], ["C", 0.1667, 1.0, 0.5312], ["C", 0.3333, 0.3333, 0.5312], ["C", 0.5, 0.6667, 0.5312], ["C", 0.5, 0.1667, 0.5312], ["C", 0.6667, 0.5, 0.5312], ["C", 0.8333, 0.8333, 0.5312], ["C", 0.6667, 1.0, 0.5312], ["C", 0.8333, 0.3333, 0.5312], ["C", 0.0, 0.6667, 0.5312], ["C", 0.0, 0.1667, 0.5312], ["Si", 0.1667, 0.5, 0.4897], ["Si", 0.3333, 0.8333, 0.4897], ["Si", 0.1667, 1.0, 0.4897], ["Si", 0.3333, 0.3333, 0.4897], ["Si", 0.5, 0.6667, 0.4897], ["Si", 0.5, 0.1667, 0.4897], ["Si", 0.6667, 0.5, 0.4897], ["Si", 0.8333, 0.8333, 0.4897], ["Si", 0.6667, 1.0, 0.4897], ["Si", 0.8333, 0.3333, 0.4897], ["Si", 0.0, 0.6667, 0.4897], ["Si", 0.0, 0.1667, 0.4897], ["C", 0.1667, 0.6667, 0.4759], ["C", 0.3333, 0.0, 0.4759], ["C", 0.1667, 0.1667, 0.4759], ["C", 0.3333, 0.5, 0.4759], ["C", 0.5, 0.8333, 0.4759], ["C", 0.5, 0.3333, 0.4759], ["C", 0.6667, 0.6667, 0.4759], ["C", 0.8333, 0.0, 0.4759], ["C", 0.6667, 0.1667, 0.4759], ["C", 0.8333, 0.5, 0.4759], ["C", 0.0, 0.8333, 0.4759], ["C", 0.0, 0.3333, 0.4759], ["Si", 0.1667, 0.6667, 0.4346], ["Si", 0.3333, 0.0, 0.4346], ["Si", 0.1667, 0.1667, 0.4346], ["Si", 0.3333, 0.5, 0.4346], ["Si", 0.5, 0.8333, 0.4346], ["Si", 0.5, 0.3333, 0.4346], ["Si", 0.6667, 0.6667, 0.4346], ["Si", 0.8333, 0.0, 0.4346], ["Si", 0.6667, 0.1667, 0.4346], ["Si", 0.8333, 0.5, 0.4346], ["Si", 0.0, 0.8333, 0.4346], ["Si", 0.0, 0.3333, 0.4346], ["C", 1.0, 0.5, 0.421], ["C", 0.1667, 0.8333, 0.421], ["C", 0.0, 0.0, 0.421], ["C", 0.1667, 0.3333, 0.421], ["C", 0.3333, 0.6667, 0.421], ["C", 0.3333, 0.1667, 0.421], ["C", 0.5, 0.5, 0.421], ["C", 0.6667, 0.8333, 0.421], ["C", 0.5, 1.0, 0.421], ["C", 0.6667, 0.3333, 0.421], ["C", 0.8333, 0.6667, 0.421], ["C", 0.8333, 0.1667, 0.421], ["Si", 1.0, 0.5, 0.3795], ["Si", 0.1667, 0.8333, 0.3795], ["Si", 0.0, 0.0, 0.3795], ["Si", 0.1667, 0.3333, 0.3795], ["Si", 0.3333, 0.6667, 0.3795], ["Si", 0.3333, 0.1667, 0.3795], ["Si", 0.5, 0.5, 0.3795], ["Si", 0.6667, 0.8333, 0.3795], ["Si", 0.5, 1.0, 0.3795], ["Si", 0.6667, 0.3333, 0.3795], ["Si", 0.8333, 0.6667, 0.3795], ["Si", 0.8333, 0.1667, 0.3795], ["C", 0.1667, 0.6667, 0.3657], ["C", 0.3333, 0.0, 0.3657], ["C", 0.1667, 0.1667, 0.3657], ["C", 0.3333, 0.5, 0.3657], ["C", 0.5, 0.8333, 0.3657], ["C", 0.5, 0.3333, 0.3657], ["C", 0.6667, 0.6667, 0.3657], ["C", 0.8333, 0.0, 0.3657], ["C", 0.6667, 0.1667, 0.3657], ["C", 0.8333, 0.5, 0.3657], ["C", 0.0, 0.8333, 0.3657], ["C", 0.0, 0.3333, 0.3657], ["H", 0.1667, 0.6667, 0.3423], ["H", 0.3333, 0.0, 0.3423], ["H", 0.1667, 0.1667, 0.3423], ["H", 0.3333, 0.5, 0.3423], ["H", 0.5, 0.8333, 0.3423], ["H", 0.5, 0.3333, 0.3423], ["H", 0.6667, 0.6667, 0.3423], ["H", 0.8333, 0.0, 0.3423], ["H", 0.6667, 0.1667, 0.3423], ["H", 0.8333, 0.5, 0.3423], ["H", 0.0, 0.8333, 0.3423], ["H", 0.0, 0.3333, 0.3423], ["Si", 0.9996, 0.4981, 0.001], ["Si", 0.1612, 0.8273, 0.9982], ["Si", 0.0008, 0.0003, 0.9998], ["Si", 0.1664, 0.3322, 0.9997], ["Si", 0.3288, 0.6613, 0.9985], ["Si", 0.3343, 0.1646, 0.9994], ["Si", 0.4976, 0.4955, 0.0004], ["Si", 0.665, 0.8306, 0.0004], ["Si", 0.499, 0.9975, 0.9993], ["Si", 0.6663, 0.3307, 0.0008], ["Si", 0.8347, 0.6664, 0.0007], ["Si", 0.8325, 0.1633, 0.0004], ["C", 0.1655, 0.6645, 0.0136], ["C", 0.3307, 0.9952, 0.0124], ["C", 0.1678, 0.1665, 0.0132], ["C", 0.3318, 0.4974, 0.0134], ["C", 0.4974, 0.8297, 0.0126], ["C", 0.4999, 0.3308, 0.014], ["C", 0.6662, 0.6647, 0.0137], ["C", 0.832, 0.9972, 0.0135], ["C", 0.6661, 0.1636, 0.0139], ["C", 0.8331, 0.499, 0.0138], ["C", 0.9995, 0.8333, 0.0135], ["C", 0.999, 0.3306, 0.0137], ["Si", 0.1667, 0.6666, 0.0548], ["Si", 0.3325, 0.9986, 0.0543], ["Si", 0.1672, 0.1669, 0.0548], ["Si", 0.3327, 0.4993, 0.0548], ["Si", 0.499, 0.8325, 0.0546], ["Si", 0.4998, 0.3327, 0.0551], ["Si", 0.6667, 0.6665, 0.0551], ["Si", 0.8329, 0.9994, 0.0551], ["Si", 0.6664, 0.1659, 0.0551], ["Si", 0.8333, 0.5, 0.0552], ["Si", 0.0002, 0.8335, 0.0549], ["Si", 0.9999, 0.3328, 0.0551], ["C", 0.1667, 0.5, 0.0688], ["C", 0.3333, 0.8333, 0.0688], ["C", 0.1667, 1.0, 0.0688], ["C", 0.3333, 0.3333, 0.0688], ["C", 0.5, 0.6667, 0.0688], ["C", 0.5, 0.1667, 0.0688], ["C", 0.6667, 0.5, 0.0688], ["C", 0.8333, 0.8333, 0.0688], ["C", 0.6667, 1.0, 0.0688], ["C", 0.8333, 0.3333, 0.0688], ["C", 0.0, 0.6667, 0.0688], ["C", 0.0, 0.1667, 0.0688], ["Si", 0.1667, 0.5, 0.1103], ["Si", 0.3333, 0.8333, 0.1103], ["Si", 0.1667, 1.0, 0.1103], ["Si", 0.3333, 0.3333, 0.1103], ["Si", 0.5, 0.6667, 0.1103], ["Si", 0.5, 0.1667, 0.1103], ["Si", 0.6667, 0.5, 0.1103], ["Si", 0.8333, 0.8333, 0.1103], ["Si", 0.6667, 1.0, 0.1103], ["Si", 0.8333, 0.3333, 0.1103], ["Si", 0.0, 0.6667, 0.1103], ["Si", 0.0, 0.1667, 0.1103], ["C", 0.1667, 0.6667, 0.1241], ["C", 0.3333, 0.0, 0.1241], ["C", 0.1667, 0.1667, 0.1241], ["C", 0.3333, 0.5, 0.1241], ["C", 0.5, 0.8333, 0.1241], ["C", 0.5, 0.3333, 0.1241], ["C", 0.6667, 0.6667, 0.1241], ["C", 0.8333, 0.0, 0.1241], ["C", 0.6667, 0.1667, 0.1241], ["C", 0.8333, 0.5, 0.1241], ["C", 0.0, 0.8333, 0.1241], ["C", 0.0, 0.3333, 0.1241], ["Si", 0.1667, 0.6667, 0.1654], ["Si", 0.3333, 0.0, 0.1654], ["Si", 0.1667, 0.1667, 0.1654], ["Si", 0.3333, 0.5, 0.1654], ["Si", 0.5, 0.8333, 0.1654], ["Si", 0.5, 0.3333, 0.1654], ["Si", 0.6667, 0.6667, 0.1654], ["Si", 0.8333, 0.0, 0.1654], ["Si", 0.6667, 0.1667, 0.1654], ["Si", 0.8333, 0.5, 0.1654], ["Si", 0.0, 0.8333, 0.1654], ["Si", 0.0, 0.3333, 0.1654], ["C", 1.0, 0.5, 0.179], ["C", 0.1667, 0.8333, 0.179], ["C", 0.0, 0.0, 0.179], ["C", 0.1667, 0.3333, 0.179], ["C", 0.3333, 0.6667, 0.179], ["C", 0.3333, 0.1667, 0.179], ["C", 0.5, 0.5, 0.179], ["C", 0.6667, 0.8333, 0.179], ["C", 0.5, 1.0, 0.179], ["C", 0.6667, 0.3333, 0.179], ["C", 0.8333, 0.6667, 0.179], ["C", 0.8333, 0.1667, 0.179], ["Si", 1.0, 0.5, 0.2205], ["Si", 0.1667, 0.8333, 0.2205], ["Si", 0.0, 0.0, 0.2205], ["Si", 0.1667, 0.3333, 0.2205], ["Si", 0.3333, 0.6667, 0.2205], ["Si", 0.3333, 0.1667, 0.2205], ["Si", 0.5, 0.5, 0.2205], ["Si", 0.6667, 0.8333, 0.2205], ["Si", 0.5, 1.0, 0.2205], ["Si", 0.6667, 0.3333, 0.2205], ["Si", 0.8333, 0.6667, 0.2205], ["Si", 0.8333, 0.1667, 0.2205], ["C", 0.1667, 0.6667, 0.2343], ["C", 0.3333, 0.0, 0.2343], ["C", 0.1667, 0.1667, 0.2343], ["C", 0.3333, 0.5, 0.2343], ["C", 0.5, 0.8333, 0.2343], ["C", 0.5, 0.3333, 0.2343], ["C", 0.6667, 0.6667, 0.2343], ["C", 0.8333, 0.0, 0.2343], ["C", 0.6667, 0.1667, 0.2343], ["C", 0.8333, 0.5, 0.2343], ["C", 0.0, 0.8333, 0.2343], ["C", 0.0, 0.3333, 0.2343], ["H", 0.1667, 0.6667, 0.2577], ["H", 0.3333, 0.0, 0.2577], ["H", 0.1667, 0.1667, 0.2577], ["H", 0.3333, 0.5, 0.2577], ["H", 0.5, 0.8333, 0.2577], ["H", 0.5, 0.3333, 0.2577], ["H", 0.6667, 0.6667, 0.2577], ["H", 0.8333, 0.0, 0.2577], ["H", 0.6667, 0.1667, 0.2577], ["H", 0.8333, 0.5, 0.2577], ["H", 0.0, 0.8333, 0.2577], ["H", 0.0, 0.3333, 0.2577], ["O", 0.992, 0.3406, 0.9192], ["O", 0.0334, 0.163, 0.6887], ["O", 0.9818, 0.3144, 0.8036], ["Zr", 0.697, 0.179, 0.7149], ["Ga", 0.9765, 0.9449, 0.7815], ["Zr", 0.32, 0.7346, 0.8881], ["O", 0.4927, 0.2825, 0.7961], ["O", 0.319, 0.4608, 0.7946], ["Ga", 0.174, 0.8783, 0.8282], ["O", 0.9927, 0.5129, 0.6375], ["O", 0.2875, 0.5225, 0.9048], ["O", 0.4696, 0.7276, 0.7905], ["Ga", 0.1666, 0.6739, 0.6557], ["Ga", 0.1486, 0.5373, 0.7183], ["O", 0.1534, 0.1498, 0.9052], ["O", 0.316, 0.6487, 0.963], ["O", 0.1411, 0.4665, 0.6805], ["Zr", 0.1799, 0.9877, 0.8897], ["O", 0.2518, 0.3152, 0.8405], ["O", 0.3486, 0.1698, 0.964], ["O", 0.5486, 0.344, 0.9083], ["O", 0.6829, 0.1736, 0.9195], ["O", 0.4916, 0.5139, 0.6354], ["O", 0.6647, 0.8244, 0.9634], ["Ga", 0.4304, 0.2926, 0.7138], ["O", 0.0734, 0.9089, 0.691], ["O", 0.359, 0.6316, 0.8526], ["Ga", 0.8335, 0.829, 0.8953], ["Ga", 0.8219, 0.822, 0.6518], ["Ga", 0.7913, 0.7293, 0.8207], ["O", 0.6666, 0.3406, 0.6372], ["O", 0.9999, 0.9891, 0.6368], ["O", 0.3372, 0.0527, 0.6794], ["Zr", 0.4901, 0.1789, 0.9341], ["O", 0.1565, 0.334, 0.9629], ["O", 0.8351, 0.1617, 0.9636], ["Ga", 0.9959, 0.6834, 0.9379], ["Zr", 0.1755, 0.1024, 0.6685], ["Ga", 0.6131, 0.8135, 0.7052], ["O", 0.2659, 0.6635, 0.7494], ["O", 0.1306, 0.6386, 0.9134], ["O", 0.0048, 0.0175, 0.9643], ["Ga", 0.2468, 0.4357, 0.8688], ["Zr", 0.4041, 0.585, 0.752], ["Ga", 0.967, 0.456, 0.8284], ["O", 0.6832, 0.6584, 0.9102], ["O", 0.2064, 0.397, 0.7362], ["O", 0.8776, 0.1913, 0.7407], ["O", 0.9952, 0.4928, 0.9644], ["O", 0.2257, 0.8151, 0.8617], ["O", 0.2059, 0.7237, 0.6947], ["O", 0.6124, 0.7778, 0.7453], ["O", 0.8001, 0.8873, 0.8009], ["Zr", 0.4817, 0.0902, 0.7806], ["Zr", 0.3505, 0.5009, 0.665], ["O", 0.4475, 0.0412, 0.7383], ["O", 0.5417, 0.4459, 0.8539], ["Ga", 0.8823, 0.3205, 0.769], ["O", 0.674, 0.8356, 0.6358], ["O", 0.1025, 0.1426, 0.7816], ["O", 0.8646, 0.471, 0.7946], ["O", 0.3021, 0.9342, 0.7981], ["Zr", 0.6492, 0.9799, 0.933], ["Zr", 0.0228, 0.157, 0.9341], ["O", 0.5142, 0.8521, 0.9038], ["Ga", 0.6463, 0.8827, 0.7803], ["Zr", 0.9072, 0.7598, 0.7161], ["Zr", 0.0503, 0.6569, 0.7714], ["Ga", 0.99, 0.284, 0.6644], ["O", 0.3382, 0.1751, 0.6345], ["O", 0.4434, 0.6317, 0.7014], ["O", 0.0706, 0.4298, 0.8603], ["O", 0.8663, 0.5922, 0.6911], ["O", 0.3125, 0.649, 0.6367], ["Zr", 0.671, 0.4587, 0.7701], ["Zr", 0.6885, 0.4969, 0.883], ["O", 0.6348, 0.0429, 0.7879], ["O", 0.3397, 0.3225, 0.6821], ["O", 0.8576, 0.1781, 0.6362], ["O", 0.5127, 0.0042, 0.9631], ["O", 0.9915, 0.4867, 0.7439], ["Ga", 0.8295, 0.3338, 0.9424], ["O", 0.1037, 0.8174, 0.7431], ["O", 0.1394, 0.8098, 0.963], ["O", 0.6259, 0.9865, 0.7002], ["O", 0.77, 0.8027, 0.6907], ["O", 0.14, 0.6228, 0.8101], ["O", 0.9971, 0.8215, 0.9086], ["O", 0.5777, 0.2705, 0.6946], ["O", 0.6389, 0.5728, 0.8022], ["Ga", 0.9784, 0.4714, 0.891], ["O", 0.5043, 0.4996, 0.9648], ["O", 0.3594, 0.0146, 0.9073], ["O", 0.8299, 0.668, 0.6355], ["O", 0.1687, 0.8241, 0.6358], ["O", 0.8317, 0.6677, 0.9639], ["Ga", 0.4489, 0.4029, 0.8196], ["O", 0.5092, 0.0269, 0.6366], ["Zr", 0.2646, 0.9222, 0.7134], ["Ga", 0.1413, 0.2891, 0.8067], ["Ga", 0.6574, 0.6509, 0.9491], ["O", 0.8535, 0.5008, 0.9174], ["O", 0.9407, 0.9485, 0.7426], ["Ga", 0.3176, 0.6325, 0.8141], ["O", 0.1427, 0.0066, 0.8483], ["O", 0.1674, 0.3274, 0.6373], ["O", 0.672, 0.3234, 0.9648], ["O", 0.856, 0.4714, 0.8596], ["O", 0.9918, 0.7966, 0.8036], ["O", 0.2468, 0.1385, 0.7247], ["O", 0.8341, 0.988, 0.9117], ["Ga", 0.8216, 0.4562, 0.6634], ["Ga", 0.4988, 0.1714, 0.6561], ["O", 0.5114, 0.4419, 0.7417], ["Zr", 0.0715, 0.1744, 0.733], ["Ga", 0.176, 0.5035, 0.9401], ["O", 0.8431, 0.311, 0.6843], ["O", 0.8009, 0.7315, 0.8599], ["O", 0.6888, 0.281, 0.7557], ["O", 0.8417, 0.6369, 0.7544]]}, "definitions": "The barrier for holes is the channel's valence edge less the insulator's, and that for electrons is the insulator's conduction edge less the channel's. By our own rule, the glass's valence edge passes over one filled level for every 20 anions, which in oxides usually puts it 0.2 to 0.7 eV under the highest, and with nitrogen can put it further. Its conduction edge passes over up to as many empty levels that are spread over fewer than ten atoms.", "run_times": ["r²SCAN and HSE06 on the channel's crystal (8 atoms): 8 s on 16 vCPUs (Intel Xeon).", "melt, quench and vibrations of the glass with PET-MAD, 6 runs (108 atoms): 845 to 2,530 s each on 4 vCPUs (AMD EPYC, Intel Xeon).", "r²SCAN relaxation of the glass in the DFT code, 6 runs (108 atoms): 100 to 278 s each on 16 vCPUs (AMD EPYC, Intel Xeon).", "levels of the glass in the DFT code, once with HSE06 and twice with dielectric-dependent PBE0, 6 runs (108 atoms): 224 to 487 s each on 16 vCPUs (AMD EPYC, Intel Xeon).", "melt and quench of the insulator on the channel with PET-MAD, 10 runs (288 atoms): 808 to 1,857 s each on 16 vCPUs (AMD EPYC, Intel Xeon).", "r²SCAN relaxation of the stack in the DFT code, 10 runs (384 atoms): 183 to 539 s each on 16 vCPUs (AMD EPYC, Intel Xeon)."]}